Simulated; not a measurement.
{"formula": "Ca3GeSe4", "space_group": "Pmm2", "property": "spontaneous polarisation and its reversal", "method": {"name": "r²SCAN+rVV10, by the Berry phase along a path from a relaxed non-polar structure, at 0 K", "program": "The DFT code, with our own scripts for that structure, the path, the branch and the barrier", "known_error": "In our tests on 22 ferroelectric phases, the polarisation at 0 K was typically 28% from the one measured at finite temperature and usually too high, by half or more in all five with barriers under 5 meV per atom. At worst it was 6.6 times the measured one in SrBi₂Ta₂O₉ and 3.5 times in Sn₂P₂S₆, or 1.9 and 2.3 times other published values, which we took up only after seeing those misses. No measurement tests the barrier or the field."}, "notes": ["The polarisation is the change from the reference, a non-polar structure halfway to the reversed crystal, on the one branch that the Berry phase follows over 5 points of a path from there to the crystal, which are interpolated and not relaxed. It is the charge that this route carries, and one that moves other atoms, or turns whole molecules, can give another size or the opposite sign.", "The reference was relaxed with its symmetry held, and is given with its own axes, origin and order of sites.", "The shifts of the crystal's sites run from the reference to the crystal, and are measured from the mean of the Se atoms.", "The reference is the top of the path. Another route could be easier.", "The ideal field comes from the path's steepest slope of the energy against the polarisation, with the whole crystal turning over at once. Real crystals switch at far lower fields, by moving the walls between domains, if they don't break down first.", "The search went on to far references, which take a large shear, or a shift of over 1.2 Å for some atom or 0.56 Å as a root mean square.", "References were sought only in the crystal's primitive cell. An antipolar order that needs a larger cell wasn't tried, and could lie far lower, even below the crystal.", "The remaining notes are on the crystal's structure and ground state.", "The gap in r²SCAN+rVV10 is typically 20 to 30% too narrow, by our tests."], "structure": {"cell": {"a": 4.109, "b": 11.747, "c": 4.18}, "sites": [["Ca", "1a", 0, 0, 0], ["Ca", "2h", 0.5, 0.2519, 0.4945], ["Ge", "1b", 0, 0.5, 0.0365], ["Se", "1c", 0.5, 0, 0.4998], ["Se", "1d", 0.5, 0.5, 0.4382], ["Se", "2g", 0, 0.2538, 0.9961]], "relaxed_in": "r²SCAN+rVV10", "starting_structure": "a calculated one from the Open Quantum Materials Database"}, "values": {"spontaneous_polarisation_μC_per_cm2": 15.1, "switching_barrier_upper_bound_meV_per_atom": 10.0, "polar_well_depth_upper_bound_meV_per_atom": 10.0, "ideal_switching_field_upper_bound_MV_per_cm": 7.1, "its_components_along_the_axes_μC_per_cm2": {"c": 15.1}, "quanta_between_branches_μC_per_cm2": {"c": 33.2}, "shifts_along_the_polarisation_Å": {"Ca1": 0.07, "Ca2": 0.05, "Ge": 0.23, "Se1": 0.07, "Se2": -0.19, "Se3": 0.06}, "reference_band_gap_eV": 1.07, "reference_energy_above_the_crystal_meV_per_atom": 10.0, "reference_structure": {"space_group": "P4/mmm", "cell": {"a": 4.126, "c": 11.726}, "sites": [["Ca", "1a", 0, 0, 0], ["Ca", "2h", 0.5, 0.5, 0.253], ["Ge", "1b", 0, 0, 0.5], ["Se", "1c", 0.5, 0.5, 0], ["Se", "1d", 0.5, 0.5, 0.5], ["Se", "2g", 0, 0, 0.2548]]}}, "ground_state": {"method": "r²SCAN+rVV10", "program": "dft", "energy_above_hull_meV_per_atom": 36, "magnetic_order": "none"}, "notes_on_the_results": {"notes": ["The path has a gap at every point that was calculated.", "A far one, in space group Immm, lies 405 meV per atom above the crystal. It gives no polarisation, since it has no gap, or one under 0.15 eV, in r²SCAN+rVV10 (whose gaps are usually too narrow).", "The remaining notes are on the crystal's structure and ground state.", "The crystal's relaxation began in space group Pm with 8 atoms in the primitive cell, and ended within 0.03 Å of the higher symmetry of space group Pmm2."]}, "run_times": {"this_property": ["r²SCAN+rVV10 relaxation (8 atoms, 50 k-points, 6 steps): 17 s on 4 vCPUs (AMD EPYC).", "r²SCAN+rVV10 relaxation, 4 runs (8 atoms): from 10 s (196 k-points, 4 steps) to 44 s (480 k-points, 5 steps) on 16 vCPUs (AMD EPYC), summing to 1.8 min.", "r²SCAN+rVV10 single point with band energies, 2 runs (8 atoms, 50 k-points): 9 s (bands at 4 k-points) and 13 s (bands at 41 k-points) on 4 vCPUs (AMD EPYC).", "r²SCAN+rVV10 single point with Berry-phase polarisation, 5 runs (8 atoms, 243 k-points): 11 to 25 s each on 4 vCPUs (AMD EPYC), summing to 95 s.", "Together these used 38 vCPU-minutes."]}}